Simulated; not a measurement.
{"formula": "Sr3MgSiN4", "space_group": "Pnna", "property": "electric field gradients and quadrupole couplings", "method": {"name": "r²SCAN", "program": "dft", "known_error": "In our tests on 74 crystals, 83 quadrupole couplings of various elements lay typically 10% from the measured ones, and within 25% four times in five, though small ones can be far off."}, "notes": ["The gradients are for atoms at rest. Vzz is the tensor's principal value of largest size. A coupling is the size of eQVzz/h, for the isotope's tabulated quadrupole moment Q (Stone, IAEA, INDC(NDS)-0833, 2021). A site's number counts its element's sites in the structure's order.", "The remaining notes are on the crystal's structure and ground state.", "The gap in r²SCAN is typically 20 to 30% too narrow, by our tests."], "caution": "Some of these results are doubtful; see the notes after them.", "values": {"sites": {"Sr1": {"Vzz_1e21_V_per_m2": 11.1, "asymmetry": 0.77, "isotope": "87Sr", "quadrupole_coupling_size_MHz": 82.2, "highest_NQR_line_MHz": 13.0}, "Sr2": {"Vzz_1e21_V_per_m2": 6.83, "asymmetry": 0.88, "isotope": "87Sr", "quadrupole_coupling_size_MHz": 50.4, "highest_NQR_line_MHz": 7.85}, "Mg": {"Vzz_1e21_V_per_m2": -2.43, "asymmetry": 0.16, "isotope": "25Mg", "quadrupole_coupling_size_MHz": 11.7, "highest_NQR_line_MHz": 3.49}, "Si": {"Vzz_1e21_V_per_m2": -1.56, "asymmetry": 0.43}, "N1": {"Vzz_1e21_V_per_m2": 2.06, "asymmetry": 0.64, "Vzz_axis": "at 33° to its shortest bond (to Si)", "isotope": "14N", "quadrupole_coupling_size_MHz": 1.02, "highest_NQR_line_MHz": 0.926}, "N2": {"Vzz_1e21_V_per_m2": -2.26, "asymmetry": 0.59, "Vzz_axis": "at 83° to its shortest bond (to Si)", "isotope": "14N", "quadrupole_coupling_size_MHz": 1.12, "highest_NQR_line_MHz": 1.0}}}, "structure": {"cell": {"a": 5.839, "b": 10.188, "c": 9.593}, "sites": [["Sr", "4c", 0.25, 0, 0.0898], ["Sr", "8e", 0.1113, 0.1526, 0.4082], ["Mg", "4d", 0.6587, 0.25, 0.25], ["Si", "4c", 0.25, 0, 0.7664], ["N", "8e", 0.0289, 0.0793, 0.6649], ["N", "8e", 0.1221, 0.6284, 0.6353]], "relaxed_in": "r²SCAN", "starting_structure": "a guess, made by putting other elements into another crystal's structure, and relaxing or resizing it with learned potentials"}, "ground_state": {"method": "r²SCAN", "program": "dft", "energy_above_hull_meV_per_atom": 0, "magnetic_order": "none"}, "notes_on_the_results": {"notes": ["By Löwdin's projections, N1's p orbital along the axis of Vzz holds 1.43 electrons, and the two across it 1.52 each on average; N2's p orbital along the axis of Vzz holds 1.58 electrons, and the two across it 1.45 each on average. These counts move charge from anions to cations, so they compare only between sites with like neighbours, and to about 0.03 electron. In our tests an imbalance of under 0.2 electron followed the gradient poorly.", "Where the asymmetry is near 1, Vzz's sign and axis say little."]}, "run_times": {"this_property": ["r²SCAN single point with electric field gradients (36 atoms, 72 k-points): 19 s on 16 vCPUs (AMD EPYC).", "r²SCAN single point (36 atoms, 72 k-points): 21 s on 16 vCPUs (AMD EPYC).", "Together these used 11 vCPU-minutes."]}}